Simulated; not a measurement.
{"film": "amorphous In–Ga–Zn oxide (In:Ga:Zn = 10:1:1)", "defect": "one H in an oxygen vacancy", "method": "Plane-wave PAW DFT in VASP 6.6.1, with the potentials In_d, Ga_d_GW, Zn, O and H, at 450 eV, in a periodic amorphous cell of about 72 metal atoms, made self-consistent at the one k-point (¼, ¼, ¼). Each run begins with a rough one in PBEsol, which in a charged cell gives a BRMIX warning, as it starts from neutral atoms. Every run is a single point at a structure that r²SCAN relaxed in our DFT code, in a cell that a learned potential had quenched. A defect's structure is a minimum from a search about one site. It needn't be the lowest there, nor its charge the stable one. The cell has one defect for about 100 O, and a uniform background cancels any charge. Its O are matched to the perfect film's by the least movement, which also names any vacant site, and a distance from the defect is from the nearest of that site and its H. r²SCAN and LAK are meta-GGAs, and HSE06 is a screened hybrid. A shift is a core electron's binding energy, as XPS sees it, less its element's mean in the perfect cell. An initial-state shift has no hole, and is that of the depth of r²SCAN's 1s level, for the metals too. A shift with the hole comes from the cost in total energy of taking an electron from one atom's O 1s, In 3d, Ga 2p or Zn 2p shell and out of the cell, while the valence electrons relax, without spin, and the atoms and the other core electrons are held. That cost less the 1s level's depth is set against its mean over eight O, or two atoms of that metal, drawn at random from the perfect cell, and the difference is added to the initial-state shift. A defect's cell is aligned with the perfect one on the levels of the half of the atoms that lie furthest from the defect. The atoms described are any hydroxyl's O, the nearest metal to any H on metal and, where electrons are trapped, the nearby metal or pair of metals whose spheres gain most s electrons in r²SCAN. Beside an H, those must also match the metals that hold the electrons in our DFT code. If that leaves no O or no metal, the most changed one is added, which is that within 4 Å whose 1s level the defect moves most, up or down. In, Ga and Zn count as bonded to O within 2.65, 2.35 and 2.5 Å, and to H within 2.45, 2.2 and 2.25, and H to O within 1.3.", "film's_making": "The film is modelled by 7 cubic, periodic and stoichiometric cells of 177 atoms, with no surface and no hydrogen of their own. A learned potential cooled each from a melt, at 30 K/ps from 1,900 to 700 K, at no pressure. Most compositions were cooled more slowly, but those like this one then tend to crystallise. 1 more of this film's cells was dropped for beginning to crystallise. r²SCAN relaxed the cells to zero pressure, though a cube keeps a shear stress of about 1 GPa, and aged them: it put a vacancy (neutral, and +2) or a proton at each O, or a hydride beside each metal atom, relaxed, undid that and relaxed again, and kept any form that was over 0.04 eV lower with no O–O or metal–metal bond. A wider search can still find lower ones. A sputtered or ALD film isn't made so, and its structure may differ.", "known_errors": "An initial-state shift can have the wrong sign beside a defect: in our first 450 or so defects, r²SCAN's hole added 0.4 to 1.0 eV at a hydroxyl, and took 0.3 to 1.0 eV from a metal with trapped electrons, 0.2 ± 0.1 from a hydride's metal and 0.1 ± 0.2 from an O beside a vacancy. Beside a charged defect that was alone, with no free carriers, the shifts would be roughly 0.2 eV higher for each positive charge and lower for each negative one, which can be 100% of them, and that isn't added. The few drawn atoms leave the zero of the shifts with a hole unsure by about 0.04 eV, or 8% of a shift of 0.5 eV. In five defects' cells, a cutoff of 600 eV or four k-points moved r²SCAN's shifts by at most 0.01 eV, or 2% of their mean size. Between gases, such shifts were within about 5% of those of PySCF with all electrons, though each metal had only two or three gases. No larger cell was tried, and no second code has repeated a film.", "lab_check": "Against hydroxyls' measured O 1s shifts in eight crystalline hydroxides and oxyhydroxides, r²SCAN's were 14% (0.16 eV) off on average, mostly too small, which passes our bar of 25%. LAK's and HSE06's were 12% off. In amorphous InGaZnO₄, ZnGa₂O₄ and ZnAl₂O₄, seven separations of O 1s from a metal's line, less the same in that metal's own oxide, were 92% (0.23 eV) off in r²SCAN, which misses that bar, though the sources themselves scatter by 0.1 to 0.3 eV. The shifts of metal–metal bonds in GaSe and InSe had the right sign and were 33% too small, but are too few for a test. No shift at a vacancy or a hydride was checked.", "series": "XPS shifts: single H atoms in oxygen vacancies in amorphous In–Ga–Zn oxide (In:Ga:Zn = 10:1:1)", "cell": {"name": "cell 6, site 133", "atoms_with_no_defect": "In60 Ga6 Zn6 O105", "side_Å": 13.31, "film's_density_g/cm³": 6.57}, "charge": "−1", "hydrogen_is": "H on metal", "metals_about_the_vacant_site_in_the_perfect_film": "In4", "atoms_within_4_Å_of_the_defect_or_described_below,_by_their_numbers_in_this_cell,_xyz_in_Å": "the vacant site: 0.37 0.53 -0.23; H 176: 0.00 0.00 0.00; In 36: 0.53 -1.73 0.40; In 25: -1.45 1.15 -0.59; Zn 70: 1.14 2.57 1.23; O 130: -0.56 1.78 -2.42; In 8: 2.95 1.22 -0.98; O 101: -0.19 -1.40 2.42; In 2: 1.23 0.23 -2.89; O 81: 1.46 -1.91 -1.55; O 157: -1.02 3.00 0.39; O 114: -2.38 -0.44 -1.61; O 139: -2.69 0.48 1.01; O 74: 1.79 3.13 -0.71; O 164: 0.04 1.61 2.60; O 158: 3.03 1.42 1.11; O 103: 2.54 -1.84 1.09; In 58: -1.69 -0.07 2.92; Zn 67: 3.26 -0.29 2.02; In 7: 0.84 3.43 -2.60; In 20: -3.53 -1.37 -0.22; O 168: -2.47 -2.86 0.70; O 170: 0.39 -3.75 1.14", "about_this_form": ["In r²SCAN this form's highest filled level lies over the conduction edge or within 0.3 eV of it, so in a larger cell the band may take its electrons.", "Its H is bonded as at charge +1, and metals nearby trap the two further electrons. Except in Ga-rich films with no In, such forms nearly always lie over their site's form at +1 in HSE06, even with the Fermi level at the conduction edge.", "The film doesn't go back once this defect is undone, so its changes include a lasting rearrangement."], "atoms": [{"line": "O 1s of atom 74", "is": "the most changed O within 4 Å", "neighbours_(and_how_many_O_each_metal_has)": "Zn at 2.12 Å (5 O), In at 2.13 Å (6 O), In at 2.14 Å (6 O), In at 2.26 Å (4 O)", "from_the_defect_Å": 3.0, "in_the_perfect_film": "In at 2.07 Å (6 O), In at 2.08 Å (6 O), In at 2.09 Å (6 O)", "moved_from_there_Å": 0.13, "initial-state_shift_in_r²SCAN_eV": 0.29, "of_which_the_change_from_the_perfect_film_eV": 0.57, "shift_with_the_hole_eV": {"r²SCAN": 0.13, "LAK": 0.1, "HSE06": 0.08}}, {"line": "In 3d of atom 36", "is": "the nearest metal to an H on metal", "neighbours": "O at 2.13, 2.15, 2.16 and 2.17 Å; H at 1.86 Å; nearest metal In at 3.30 Å", "from_the_defect_Å": 1.86, "in_the_perfect_film": "O at 2.09, 2.13, 2.15, 2.17 and 2.20 Å; nearest metal In at 3.32 Å", "moved_from_there_Å": 0.26, "initial-state_shift_in_r²SCAN_eV": 0.6, "of_which_the_change_from_the_perfect_film_eV": 0.4, "shift_with_the_hole_eV": {"r²SCAN": 0.41, "LAK": 0.38, "HSE06": 0.43}}, {"line": "In 3d of atom 8", "is": "a metal with a share of the trapped electrons", "neighbours": "O at 2.10, 2.20, 2.24 and 2.26 Å; nearest metal In at 2.75 Å", "from_the_defect_Å": 2.78, "in_the_perfect_film": "O at 2.08, 2.13, 2.13, 2.22, 2.28 and 2.35 Å; nearest metal In at 3.17 Å", "moved_from_there_Å": 3.05, "s_electrons_gained_in_r²SCAN": 0.17, "initial-state_shift_in_r²SCAN_eV": 0.38, "of_which_the_change_from_the_perfect_film_eV": 0.71, "shift_with_the_hole_eV": {"r²SCAN": -0.16, "LAK": -0.21, "HSE06": -0.21}}, {"line": "In 3d of atom 2", "is": "a metal with a share of the trapped electrons", "neighbours": "O at 2.05, 2.23, 2.28, 2.41 and 2.53 Å; nearest metal In at 2.75 Å", "from_the_defect_Å": 2.81, "in_the_perfect_film": "O at 2.08, 2.12, 2.16, 2.28, 2.45 and 2.60 Å; nearest metal In at 3.18 Å", "moved_from_there_Å": 0.25, "s_electrons_gained_in_r²SCAN": 0.13, "initial-state_shift_in_r²SCAN_eV": 0.36, "of_which_the_change_from_the_perfect_film_eV": -0.04, "shift_with_the_hole_eV": {"r²SCAN": -0.19, "LAK": -0.23, "HSE06": -0.25}}], "other_atoms_within_4_Å": {"columns": "the atom (and its neighbours), its distance from the defect in Å, its initial-state shift in r²SCAN, and the change in that from the perfect film, in eV", "rows": ["In 25 (4 O and 1 H, was 5 O) 1.94 0.45 0.45", "Zn 70 (5 O) 2.63 0.11 0.12", "O 130 (In4) 2.69 0.29 0.19", "O 101 (In3) 2.80 -0.10 0.03", "O 81 (In4) 2.86 -0.09 -0.22", "O 157 (In3Zn, was In4) 2.90 0.39 0.34", "O 114 (In3) 2.90 -0.14 0.03", "O 139 (In4) 2.91 -0.12 -0.06", "O 164 (In3Zn, was In4) 3.05 -0.30 0.18", "O 158 (InZn3, was In2Zn2) 3.12 0.32 0.35", "O 103 (In3Zn) 3.32 0.34 0.05", "In 58 (6 O) 3.38 -0.24 0.13", "Zn 67 (4 O) 3.76 -0.03 -0.03", "In 7 (6 O) 3.78 0.23 0.35", "In 20 (5 O) 3.80 -0.26 0.04", "O 168 (In2Ga) 3.84 -0.25 0.18", "O 170 (In4) 3.94 0.21 0.13"]}, "initial-state_shifts_in_r²SCAN_of_the_cell's_104_O": {"mean_change_from_the_perfect_film_of_the_12_within_4_Å_eV": 0.15, "greatest_eV": {"here": 0.87, "at_the_same_sites_in_the_perfect_film": 0.9}, "number_over_+0.8_eV": {"here": 1, "at_the_same_sites_in_the_perfect_film": 1}}, "rough_addition_to_the_shifts_beside_the_defect_if_it_were_alone,_with_no_background_or_free_carriers,_as_a_point_charge_in_the_film's_calculated_static_permittivity_eV": -0.17, "mean_seconds_for_one_hole_on_16_vCPUs,_with_the_last_two_starting_from_r²SCAN's_orbitals": {"the start in PBEsol": 288, "r²SCAN": 508, "LAK": 880, "HSE06": 3008}, "run_times": ["r²SCAN ground state, with core levels and field gradients, in VASP, 2 runs (177 atoms): 793 to 847 s each on 16 vCPUs (AMD EPYC).", "single points with a core hole in r²SCAN, then LAK, then HSE06, in VASP, 4 runs (177 atoms): 3,720 to 5,955 s each on 16 vCPUs (AMD EPYC, Intel Xeon).", "LAK ground state, with core levels and field gradients, in VASP (177 atoms): 806 s on 16 vCPUs (AMD EPYC).", "HSE06 ground state, with core levels and field gradients, in VASP (177 atoms): 3,895 s on 16 vCPUs (Intel Xeon)."]}